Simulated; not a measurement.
{"formula": "K2Te2", "space_group": "P-62m", "property": "infrared spectrum", "method": {"name": "r²SCAN+rVV10, from the harmonic vibrations at Γ and the Born charges, with the response to a field in r²SCAN", "program": "dft", "known_error": "In our tests of r²SCAN on 200 measured infrared and Raman lines of 41 crystals, half of the frequencies were within 1.6% and nine in ten within 7%, soft ones worst, but no intensity was compared with a measurement."}, "notes": ["By symmetry, the optical modes are 4A1′ + 5E″, seen in Raman spectra alone; 3A2″, seen in infrared spectra alone; 6E′, seen in both Raman and infrared spectra; and A1″ + 3A2′, seen in neither.", "Only a few kinds of bond are examined in naming a mode's motion, so it may also stretch others.", "The lines are at their harmonic, transverse frequencies. Stability away from Γ wasn't calculated. Intensities are areas, averaged over directions and for a mole of the formula as it's written. A relative one has the largest as 100, and is null where symmetry forbids the line. Brackets give the direction of the field that is absorbed. Only the main shares of the kinetic energy are given.", "The values leave out spin–orbit coupling.", "The remaining notes are on the crystal's structure and ground state.", "A real form can lie above another if it is made at high pressure or temperature. DFT can also misrank two forms, as r²SCAN puts rutile above anatase, and hcp Co above bcc.", "With spin–orbit coupling a gap in r²SCAN+rVV10 is usually too narrow, so it needn't be nearer the real one than the gap without."], "caution": "The crystal's structure or ground state is in some doubt; see the notes after the results.", "structure": {"cell": {"a": 9.464, "c": 6.473}, "sites": [["K", "3f", 0.3198, 0, 0], ["K", "3g", 0.6536, 0, 0.5], ["Te", "2e", 0, 0, 0.284], ["Te", "4h", "1/3", "2/3", 0.2172]], "relaxed_in": "r²SCAN+rVV10", "starting_structure": "a calculated one from the Materials Project"}, "values": {"infrared_active_lines": 9, "strongest_line_cm-1": 125, "its_intensity_km_per_mol": 84.8, "total_intensity_km_per_mol": 220, "highest_polar_longitudinal_frequency_cm-1": 150, "lines": [{"frequency_cm-1": 30, "symmetry": "E″", "relative_intensity": null, "raman_active": true, "kinetic_energy": "Te 88%", "motion": "turns Te₂ groups"}, {"frequency_cm-1": 35, "symmetry": "E″", "relative_intensity": null, "raman_active": true, "kinetic_energy": "Te 97%", "motion": "turns Te₂ groups"}, {"frequency_cm-1": 39, "symmetry": "E″", "relative_intensity": null, "raman_active": true, "kinetic_energy": "Te 94%", "motion": "turns Te₂ groups"}, {"frequency_cm-1": 41, "symmetry": "A1″", "relative_intensity": null, "raman_active": false, "kinetic_energy": "Te 100%", "motion": "shifts Te₂ groups"}, {"frequency_cm-1": 42, "symmetry": "A2″ (∥ c)", "relative_intensity": 0, "raman_active": false, "kinetic_energy": "Te 100%", "motion": "shifts Te₂ groups"}, {"frequency_cm-1": 53, "symmetry": "E′ (⊥ c)", "relative_intensity": 0, "raman_active": true, "kinetic_energy": "Te 88%", "motion": "shifts Te₂ groups"}, {"frequency_cm-1": 57, "symmetry": "E′ (⊥ c)", "relative_intensity": 0, "raman_active": true, "kinetic_energy": "Te 88%", "motion": "shifts Te₂ groups"}, {"frequency_cm-1": 88, "symmetry": "A2″ (∥ c)", "relative_intensity": 75, "raman_active": false, "kinetic_energy": "K 77%, Te 23%"}, {"frequency_cm-1": 93, "symmetry": "E″", "relative_intensity": null, "raman_active": true, "kinetic_energy": "K 91%"}, {"frequency_cm-1": 99, "symmetry": "E″", "relative_intensity": null, "raman_active": true, "kinetic_energy": "K 88%"}, {"frequency_cm-1": 100, "symmetry": "A2′", "relative_intensity": null, "raman_active": false, "kinetic_energy": "K 95%"}, {"frequency_cm-1": 101, "symmetry": "A1′", "relative_intensity": null, "raman_active": true, "kinetic_energy": "K 96%"}, {"frequency_cm-1": 110, "symmetry": "E′ (⊥ c)", "relative_intensity": 36, "raman_active": true, "kinetic_energy": "K 93%"}, {"frequency_cm-1": 112, "symmetry": "A2″ (∥ c)", "relative_intensity": 0, "raman_active": false, "kinetic_energy": "K 100%"}, {"frequency_cm-1": 116, "symmetry": "E′ (⊥ c)", "relative_intensity": 15, "raman_active": true, "kinetic_energy": "K 89%"}, {"frequency_cm-1": 125, "symmetry": "E′ (⊥ c)", "relative_intensity": 100, "raman_active": true, "kinetic_energy": "K 84%, Te 16%"}, {"frequency_cm-1": 128, "symmetry": "E′ (⊥ c)", "relative_intensity": 34, "raman_active": true, "kinetic_energy": "K 87%"}, {"frequency_cm-1": 135, "symmetry": "A1′", "relative_intensity": null, "raman_active": true, "kinetic_energy": "K 98%"}, {"frequency_cm-1": 136, "symmetry": "A2′", "relative_intensity": null, "raman_active": false, "kinetic_energy": "K 100%"}, {"frequency_cm-1": 167, "symmetry": "A1′", "relative_intensity": null, "raman_active": true, "kinetic_energy": "Te 99%", "motion": "stretches Te–Te"}, {"frequency_cm-1": 169, "symmetry": "A2′", "relative_intensity": null, "raman_active": false, "kinetic_energy": "Te 95%", "motion": "stretches Te–Te"}, {"frequency_cm-1": 176, "symmetry": "A1′", "relative_intensity": null, "raman_active": true, "kinetic_energy": "Te 95%", "motion": "stretches Te–Te"}]}, "ground_state": {"method": "r²SCAN+rVV10", "program": "dft", "energy_above_hull_meV_per_atom": 22, "magnetic_order": "none"}, "notes_on_the_results": {"notes": ["The Born charges, as means over directions and each element's atoms, are 1.06 for K and −1.06 for Te.", "The remaining notes are on the crystal's structure and ground state.", "The crystal lies 22 meV per atom above another structure of this formula, one built by analogy with a form of RbTe, in space group Pbam.", "In r²SCAN+rVV10, a gap as narrow as this crystal's is often half the real one, or less."]}, "run_times": {"this_property": ["r²SCAN+rVV10 finite-difference Γ-point phonons with their ground state (12 atoms, 80 k-points): 82 s on 16 vCPUs (Intel Xeon).", "r²SCAN DFPT permittivity and Born charges with their ground state (12 atoms, 80 k-points, 324-point k-mesh for the density and further k-points of its own for the field's response): 4.2 min on 16 vCPUs (Intel Xeon).", "Together these used 88 vCPU-minutes."]}}